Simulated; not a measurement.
{"formula": "SrMnIrO6", "space_group": "P312", "property": "phonon spectrum", "method": {"name": "harmonic phonons by finite displacements in r²SCAN+U", "program": "The DFT code for the forces and phonopy 4.13 for the interpolation, with our own scripts for the force constants and sums", "known_error": "In our tests of r²SCAN on magnetic insulators, mostly with a U, the highest optical frequency at Γ, without any longitudinal shift, was typically 1% from the measured one and at worst 35% (17 crystals), and the entropy, which lacks the spins' part, up to 22% too low (4)."}, "notes": ["The force constants are from frozen waves at 4 distinct wavevectors, on a superlattice that is at least 10 Å across.", "The LO–TO splitting is from Born charges and ε∞ found by perturbation theory with PBEsol+U, on the crystal as relaxed in PBEsol+U, with a U of 2.5 eV on Ir and 3.9 eV on Mn, so the longitudinal modes and the highest frequency are less sure than the rest.", "The sums over the modes are given whether or not the crystal survives to each temperature, and leave out anharmonicity, thermal expansion and the spins' part.", "An instability between the calculated wavevectors could be missed, as could a weak one to a uniform strain.", "The Debye temperature is that of a Debye spectrum with the same mean frequency, and can lie far from the usual one, which rests on the sound waves.", "The dispersion's lines are in the reciprocal axes of the conventional cell, and run from Γ up to the wave that doubles the primitive cell. A point with * is interpolated, which is least sure for the lowest branches, and can make a real mode imaginary. At ζ = 0 the longitudinal modes have their shift for that direction.", "The values leave out spin–orbit coupling.", "The remaining notes are on the crystal's structure and ground state.", "The magnetic orders were compared without spin–orbit coupling, which is strong on Ir, and can change which is lowest.", "r²SCAN+U can choose the wrong magnetic order, or give one to a crystal that really has none."], "caution": "The crystal's structure or ground state is in some doubt; see the notes after the results.", "values": {"has_imaginary_modes": false, "highest_frequency_cm-1": 718, "optical_frequencies_at_gamma_cm-1": [122, 122, 137, 182, 230, 230, 270, 307, 307, 326, 349, 349, 469, 469, 498, 501, 501, 590, 590, 608, 611, 634, 634, 718], "frequencies_at_zone_boundary_cm-1": {"L": [48, 74, 111, 123, 128, 151, 180, 227, 228, 273, 276, 290, 305, 353, 360, 467, 502, 509, 513, 556, 590, 598, 599, 618, 653, 668, 711], "M": [60, 81, 107, 111, 136, 146, 175, 229, 234, 276, 278, 299, 301, 347, 355, 468, 505, 506, 508, 568, 583, 592, 603, 626, 636, 695, 712], "A": [60, 60, 91, 108, 108, 185, 192, 216, 216, 274, 313, 313, 316, 350, 350, 473, 473, 503, 503, 503, 596, 596, 608, 622, 622, 681, 712]}, "dispersion_cm-1": {"(ζ, 0, 0)": {"ζ = 0": [0, 0, 0, 122, 130, 137, 182, 230, 230, 270, 307, 314, 326, 349, 353, 469, 498, 500, 501, 574, 590, 603, 608, 611, 634, 673, 718], "ζ = 1/4*": [40, 60, 107, 109, 130, 136, 173, 227, 233, 269, 295, 307, 319, 347, 351, 467, 497, 505, 509, 570, 586, 595, 608, 620, 636, 683, 716], "ζ = 1/2": [60, 81, 107, 111, 136, 146, 175, 229, 234, 276, 278, 299, 301, 347, 355, 468, 505, 506, 508, 568, 583, 592, 603, 626, 636, 695, 712]}, "(ζ, ζ, 0)": {"ζ = 0": [0, 0, 0, 122, 130, 137, 182, 230, 230, 270, 307, 314, 326, 349, 353, 469, 498, 500, 501, 574, 590, 603, 608, 611, 634, 673, 718], "ζ = 1/3*": [84, 87, 114, 124, 128, 141, 186, 208, 229, 271, 291, 303, 313, 327, 361, 478, 500, 501, 509, 553, 593, 596, 601, 602, 664, 688, 712], "ζ = 1/2": [60, 81, 107, 111, 136, 146, 175, 229, 234, 276, 278, 299, 301, 347, 355, 468, 505, 506, 508, 568, 583, 592, 603, 626, 636, 695, 712]}, "(0, 0, ζ)": {"ζ = 0": [0, 0, 0, 122, 122, 174, 185, 230, 230, 278, 307, 307, 326, 349, 349, 469, 469, 501, 501, 503, 590, 590, 608, 634, 634, 663, 718], "ζ = 1/4*": [39, 40, 64, 116, 117, 179, 189, 222, 223, 276, 308, 313, 322, 348, 351, 470, 471, 501, 503, 503, 592, 594, 608, 629, 629, 671, 716], "ζ = 1/2": [60, 60, 91, 108, 108, 185, 192, 216, 216, 274, 313, 313, 316, 350, 350, 473, 473, 503, 503, 503, 596, 596, 608, 622, 622, 681, 712]}}, "density_of_states": {"bin_width_cm-1": 40, "percent_of_modes": [0, 5, 9, 7, 4, 7, 4, 10, 7, 1, 0, 4, 11, 2, 9, 9, 5, 5]}, "mean_frequency_cm-1": 375, "mean_frequency_by_element_cm-1": {"Sr": 125, "Mn": 325, "Ir": 195, "O": 454}, "debye_temperature_of_the_mean_frequency_K": 719, "widest_gap_cm-1": 100, "branch_groups": [{"branches": 7, "range_cm-1": [0, 192], "kinetic_energy_percent": {"Sr": 41, "Ir": 31, "O": 19}}, {"branches": 2, "range_cm-1": [198, 241], "kinetic_energy_percent": {"O": 81}}, {"branches": 6, "range_cm-1": [258, 367], "kinetic_energy_percent": {"O": 68, "Mn": 24}}, {"branches": 5, "range_cm-1": [467, 574], "kinetic_energy_percent": {"O": 89}}, {"branches": 6, "range_cm-1": [583, 695], "kinetic_energy_percent": {"O": 92}}, {"branches": 1, "range_cm-1": [711, 718], "kinetic_energy_percent": {"O": 99}}], "zero_point_energy_meV_per_atom": 69.7, "vibrational_free_energy_meV_per_atom": {"50 K": 69, "100 K": 68, "200 K": 59, "298 K": 42, "600 K": -42, "1000 K": -210}, "vibrational_entropy_J_per_K_mol_atoms": {"50 K": 1.6, "100 K": 5.1, "200 K": 12.5, "298 K": 19.1, "600 K": 33.9, "1000 K": 46.0}, "isochoric_heat_capacity_J_per_K_mol_atoms": {"50 K": 3.1, "100 K": 7.5, "200 K": 14.4, "298 K": 18.6, "600 K": 22.9, "1000 K": 24.2}, "isochoric_specific_heat_at_298_K_J_per_g_K": 0.388, "mean_on_site_force_constant_N_per_m": {"Sr": 94, "Mn": 417, "Ir": 730, "O": 225}, "rms_displacement_along_one_axis_at_298_K_Å": {"Sr": 0.088, "Mn": 0.07, "Ir": 0.066, "O": 0.09}, "rms_displacement_along_one_axis_at_0_K_Å": {"Sr": 0.042, "Mn": 0.037, "Ir": 0.028, "O": 0.056}, "rms_displacement_by_axis_at_298_K_Å": {"Sr": {"c": 0.075, "perpendicular to c": 0.095}, "Mn": {"c": 0.08, "perpendicular to c": 0.064}, "Ir": {"c": 0.076, "perpendicular to c": 0.06}, "O": {"c": 0.096, "perpendicular to c": 0.086}}}, "structure": {"cell": {"a": 5.08, "c": 5.366}, "sites": [["Sr", "1a", 0, 0, 0], ["Mn", "1d", "1/3", "2/3", 0.5], ["Ir", "1f", "2/3", "1/3", 0.5], ["O", "6l", 0.0045, 0.379, 0.6961]], "relaxed_in": "r²SCAN+U (U = 1.7 eV on Mn)", "starting_structure": "a calculated one from the Alexandria database"}, "ground_state": {"method": "r²SCAN+U", "program": "dft", "energy_above_hull_meV_per_atom": 0, "magnetic_order": "antiferromagnetic"}, "notes_on_the_results": {"notes": ["The optical frequencies at Γ are without the shift of the longitudinal modes, which takes none above the highest.", "The zone's boundary is listed only where a wave doubles the cell. The softest mode there has 35% of its kinetic energy on Ir, 34% on Sr and 22% on O, and moves the atoms mostly perpendicular to c.", "The forces are those of its calculated antiferromagnetic order at 0 K.", "The remaining notes are on the crystal's structure and ground state.", "The crystal has moments on Ir, which has no U, and in our tests on such compounds the gap in r²SCAN+U was typically a third of HSE06's."]}, "run_times": {"this_property": ["r²SCAN+U single point, 47 runs (spin-polarised): from 20 s (18 atoms, 256 k-points) to 86 s (36 atoms, 128 k-points) on 16 vCPUs, summing to 44 min.", "PBEsol+U single point, 7 runs (18 atoms, spin-polarised): from 11 s (48 k-points) to 28 s (256 k-points) on 4 vCPUs (AMD EPYC), summing to 2.3 min.", "PBEsol+U search for the lowest filling of the orbitals (18 atoms, 12 k-points, spin-polarised, light settings): 6 s on 4 vCPUs (AMD EPYC).", "PBEsol+U relaxation (18 atoms, 108 k-points, spin-polarised, 5 steps): 13 s on 16 vCPUs (AMD EPYC).", "PBEsol+U single point with band energies, 3 runs (18 atoms, 256 k-points, spin-polarised): from 12 s (bands at 16 k-points) to 23 s (bands at 87 k-points) on 16 vCPUs (AMD EPYC), summing to 48 s.", "PBEsol+U DFPT permittivity and Born charges with their ground state (18 atoms, 256 k-points, further k-points of its own for the field's response, spin-polarised): 46 s on 16 vCPUs (AMD EPYC).", "phonopy, phonon spectrum and thermal properties from given force constants (9 atoms): 2 s on 4 vCPUs (AMD EPYC).", "phonopy, phonon density of states from given force constants (9 atoms): 2 s on 4 vCPUs (AMD EPYC).", "phonopy, phonon dispersion from given force constants (9 atoms): 1 s on 4 vCPUs (AMD EPYC).", "Together these used 12 vCPU-hours."]}}